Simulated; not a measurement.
{"material": "perovskite BaTiO₃ with 1 Mg for Ti and 1 W for Ti in 8 formula units, in the lowest arrangement found, stress-free", "wanted": "its permittivity, soft modes and gap, as a capacitor's dielectric", "series": ["perovskite ATiO₃ with 1 Mg for Ti and 1 W for Ti in 8 formula units, in the lowest arrangement found, stress-free: A changes", "perovskite BaTiO₃ with 1 Mg for Ti in 8 formula units, made neutral, in the lowest arrangement found, stress-free: what makes it neutral changes", "perovskite BaMO₃ with 1 Mg for M and 1 W for M in 8 formula units, in the lowest arrangement found, stress-free: M changes"], "method": "Plane-wave PAW DFT in VASP 6.6.1 (a patched build, r10), at 0 K and without spin, in a neutral periodic cell, Ba₈Ti₆MgWO₂₄. It has a cutoff of 600 eV, mostly the GW potentials, a correction for Pulay stress, and 8 k-points, moved a quarter of a step off Γ. The learned potential PET-MAD relaxed all 3 distinct arrangements of the added and missing atoms. It then searched for distortions from 40 shaken starts, and PBEsol relaxed its lowest 3 minima and went on from the lowest. As the cell repeats, its added W and Mg atoms form endless rows of sites under 4 Å apart. Each functional relaxed the atoms and the lattice itself, and went on downhill wherever a vibration at Γ was unstable, alone or with a strain, whose stiffness was taken from the learned potential. So only distortions with this cell's period were tried. Force constants are by central differences: along all 117 directions in PBEsol, and along the soft and polar ones (13 in r²SCAN+rVV10 and 19 in the LDA) in the others, with PBEsol's between the rest. Optical permittivities and Born charges are by perturbation theory, which VASP doesn't have for meta-GGAs. So each permittivity that is labelled r²SCAN+rVV10 has that functional's structure and forces, but PBEsol's optical part and Born charges on that structure. For fields of 1 MV/cm, the atoms are relaxed at fixed strain under the field's forces on their zero-field Born charges, with the symmetry that the field leaves. Gaps are on a finer mesh through Γ. A hybrid's is for the r²SCAN+rVV10 structure, as PBEsol's gap there plus the hybrid's change from it on a coarse mesh. The dielectric-dependent hybrid is PBE0 with its share of exact exchange set to 1 over PBEsol's mean optical permittivity there.", "definitions": "Permittivities are relative and at fixed strain, for one domain with classical ions at 0 K, and have no part from moving walls, hopping defects or carriers. a, b and c are the conventional axes of the ideal perovskite structure, as this cell deforms them. Where it shears them, values along a, b and c are along the three perpendicular directions that lie nearest to them. A mean is a third of the trace. A numerical range is for every force constant being 0.1 eV/Å² stiffer or softer, and a permittivity is given as over a value where a direction that carries a dipole is too flat to resolve. The permittivity between two fields is the change in electric displacement over the change in field, each applied to the relaxed cell. An axis's soft mode is the lowest transverse vibration that gives at least a tenth of the ions' permittivity along it, or else the one that gives most. Where several give about a tenth, a slight change in the forces can change which that is. A negative frequency is an imaginary one. A polar distortion is one that allows a polarisation which the ions on their ideal sites wouldn't, and may be only a dopant's off-centring. Shifts are from the nearest ideal sites, less the anions' mean shift. Their polarisation has no part from the electrons, and includes that of the atoms that move around a dopant or vacancy, which isn't ferroelectricity. Space groups hold within 0.012 Å, and coordinations are Hoppe's effective ones. A cell's framework is the bonds of the cations on Ti's sites, up to 1.3 times each one's mean length. The cell counts as its phase while it keeps most of the ideal framework's bonds, gains few others, and keeps roughly its shape, so it may be tilted, distorted, or rebuilt around a dopant.", "known_errors": ["Against measurements, where the first method is judged by marks that were set beforehand. In these checks alone, a cell with any polar distortion counts as having a 1/ε of 0, since none of the measured crystals is ferroelectric.", "1/ε of titanates and KTaO₃ at room temperature, in r²SCAN+rVV10, PBEsol and the LDA: 5 values are off by a mean 46%, 61% and 32%, or with signs −43%, −61% and −12% (mark 20%). That misses. Scored again afterwards, with each polar cell's own permittivity: 5 values are off by a mean 36%, 42% and 32%, or with signs −33%, −41% and −12%.", "1/ε of rutile, titanates and BaZrO₃ under 50 K, in r²SCAN+rVV10, PBEsol and the LDA: 6 values are off by a mean 32%, 49% and 31%, or with signs −27%, −49% and −2.7% (mark 20%). That misses.", "1/ε between undoped oxides or their axes, in r²SCAN+rVV10, PBEsol and the LDA: 20 changes are off by 23%, 24% and 26% of their mean size (mark 50%); the sign is right in 20, 20 and 20 of 20 (mark 80%). That passes. Scored again afterwards, with each polar cell's own permittivity: 20 changes are off by 24%, 26% and 26% of their mean size; the sign is right in 20, 19 and 20 of 20.", "1/ε with doping or alloying, in rutile, perovskites and MgO, where Al in rutile has only a sign, in r²SCAN+rVV10, PBEsol and the LDA: 7 changes are off by 132%, 122% and 136% of their mean size (mark 50%); the sign is right in 8, 5 and 7 of 10 (mark 80%). That misses. Scored again afterwards, with each polar cell's own permittivity: 7 changes are off by 62%, 72% and 63% of their mean size; the sign is right in 8, 6 and 7 of 10.", "Whether a crystal, alloy or strained film is ferroelectric when cold, in r²SCAN+rVV10, PBEsol and the LDA: it's right in 17, 15 and 17 of 19 (mark 80%). That passes.", "SrTiO₃'s permittivity between ±1 MV/cm at room temperature, from a fit that is probably extrapolated, and which of two directions in rutile a field lowers more, in r²SCAN+rVV10, PBEsol and the LDA: 1 value is off by 39%, 54% and 17%, or with signs 39%, 54% and 17% (mark 30%); the sign is right in 1, 1 and 1 of 1 (mark 100%). That misses.", "Undoped oxides' soft modes at room temperature, in r²SCAN+rVV10, PBEsol and the LDA: 11 values are off by a mean 17%, 27% and 15%, or with signs −14%, −27% and −9% (mark 15%). That misses.", "Undoped oxides' lattice constants at room temperature, in r²SCAN+rVV10, PBEsol and the LDA: 12 values are off by a mean 0.2%, 0.3% and 1.2%, or with signs −0.2%, −0.3% and −1.2% (mark 0.5%). That passes.", "Undoped oxides' optical permittivity, which for the first method is PBEsol's on its structure, in r²SCAN+rVV10, PBEsol and the LDA: 7 values are off by a mean 15%, 16% and 15%, or with signs 15%, 16% and 15% (mark 10%). That misses.", "Undoped oxides' gaps, mostly optical ones, in HSE06, the dielectric-dependent hybrid, r²SCAN+rVV10, PBEsol and the LDA: 18 values are off by a mean 8%, 6%, 29%, 42% and 40%, or with signs −2.6%, 3.0%, −29%, −42% and −40% (mark 10%); 11 changes are off by 38%, 20%, 38%, 48% and 43% of their mean size (mark 50%); the sign is right in 10, 11, 10, 9 and 10 of 11 (mark 80%). That passes.", "A ferroelectric cell's permittivity is that of one frozen domain. So a dopant or strain that makes it more polar can lower it here, and yet raise it at room temperature, by bringing the Curie point nearer. No such permittivity has a check against measurements.", "A finer k-mesh moved a soft mode's force constant by up to 0.1 eV/Å² in rutile, anatase and SrTiO₃, which is about 3% of a permittivity of 100, and 30% of one of 1,000. Equivalent axes can differ by as much. Four cases were repeated whole on finer meshes, which moved their gaps by under 1%.", "In the first 63 repeats in Quantum ESPRESSO, with other potentials, PBEsol's 1/ε differed by a median 3%. Soft crystals differed more: KTaO₃'s permittivity was about 330 here and 2,500 there, and BaO's 109 and 75.", "A doped cell is one arrangement, and not an average over them. So the arrangement, and the cell's shape, can decide the sign of a change, and of a trend with the share.", "The learned potential slightly favours polar forms. Of the first 135 cells that were searched again from another seed, two ended lower, by 1 and 4 meV per formula unit. "], "doubts": ["Some of these results are doubtful; see the notes after them."], "static_permittivity_along_a_b_c": {"r²SCAN+rVV10": [86.5, 34.4, 86.5], "PBEsol": [100, 38.7, 100], "LDA": [119, 61.5, 119]}, "mean_static_permittivity": {"r²SCAN+rVV10": 69.1, "PBEsol": 79.6, "LDA": 99.9}, "principal_static_permittivities": {"r²SCAN+rVV10": [31.8, 77.4, 98.1], "PBEsol": [36.1, 91.0, 112], "LDA": [57.2, 116, 127]}, "optical_permittivity_along_a_b_c": {"PBEsol on the r²SCAN+rVV10 structure": [5.69, 5.59, 5.69], "PBEsol": [5.74, 5.64, 5.74], "LDA": [5.91, 5.88, 5.91]}, "along c (the most polarisable axis in PBEsol)": {"static_permittivity's_numerical_range": {"r²SCAN+rVV10": [82.4, 91.0], "PBEsol": [94.7, 106], "LDA": [112, 127]}, "permittivity_between_fields_of_±1_MV_per_cm": {"r²SCAN+rVV10": 128, "PBEsol": 128, "LDA": 177}, "polarisation_gained_in_each_field_uC_per_cm2": {"r²SCAN+rVV10": [17.45, 5.1], "PBEsol": [16.7, 5.72], "LDA": [24.34, 6.76]}, "energy_stored_in_each_field_J_per_cm3": {"r²SCAN+rVV10": [5.76, 2.28], "PBEsol": [6.03, 2.54], "LDA": [2.75, 2.97]}}, "soft_mode_along_a_b_c_per_cm": {"r²SCAN+rVV10": [87, 143, 87], "PBEsol": [85, 132, 85], "LDA": [95, 142, 95]}, "its_share_of_the_ions'_permittivity": {"r²SCAN+rVV10": [0.23, 0.16, 0.23], "PBEsol": [0.22, 0.14, 0.22], "LDA": [0.2, 0.16, 0.2]}, "the_cell's_lowest_and_highest_optical_vibration_per_cm": {"PBEsol": [84, 823]}, "gap_eV": {"r²SCAN+rVV10": 1.94, "PBEsol": 1.59, "LDA": 1.44, "HSE06": 2.98, "dielectric-dependent hybrid": 3.11}, "dielectric-dependent_hybrid's_share_of_exact_exchange": 0.177, "space_group": {"r²SCAN+rVV10": "Cm, with a polar distortion", "PBEsol": "Cm, with a polar distortion", "LDA": "Cm, with a polar distortion"}, "a_b_c_A": {"r²SCAN+rVV10": [4.008, 4.039, 4.008], "PBEsol": [3.995, 4.026, 3.995], "LDA": [3.959, 3.972, 3.959]}, "angles_deg": {"r²SCAN+rVV10": [89.9, 89.9, 89.9], "PBEsol": [89.9, 89.9, 89.9], "LDA": [90.0, 90.0, 90.0]}, "volume_per_formula_unit_A3": {"r²SCAN+rVV10": 64.88, "PBEsol": 64.25, "LDA": 62.27}, "mean_polar_shift_of_Ti_along_a_b_c_A": {"r²SCAN+rVV10": [-0.073, -0.121, -0.073], "PBEsol": [-0.068, -0.118, -0.068], "LDA": [-0.048, -0.084, -0.048]}, "polarisation_of_the_ions'_shifts_by_formal_charges_uC_per_cm2": {"r²SCAN+rVV10": 16.8, "PBEsol": 16.4, "LDA": 11.8}, "mean_angle_at_the_anions_that_join_octahedra_deg": {"r²SCAN+rVV10": 174.2, "PBEsol": 174.4, "LDA": 175.9}, "what_explains_them_in_r²SCAN+rVV10": {"by_element": {"Ba": {"mean_bond_A": 2.837, "shortest_bond_A": 2.744, "coordination": 11.8, "largest_shift_A": 0.14, "mean_PBEsol_born_charge_along_a_b_c_e": [2.79, 2.85, 2.79]}, "Ti": {"mean_bond_A": 1.951, "shortest_bond_A": 1.832, "coordination": 5.1, "largest_shift_A": 0.19, "mean_PBEsol_born_charge_along_a_b_c_e": [6.07, 5.96, 6.07]}, "W": {"mean_bond_A": 1.924, "shortest_bond_A": 1.885, "coordination": 5.9, "largest_shift_A": 0.07, "mean_PBEsol_born_charge_along_a_b_c_e": [8.71, 6.38, 8.71]}, "Mg": {"mean_bond_A": 2.119, "shortest_bond_A": 2.103, "coordination": 6.0, "largest_shift_A": 0.03, "mean_PBEsol_born_charge_along_a_b_c_e": [2.79, 2.85, 2.79]}, "O": {"largest_shift_A": 0.15, "mean_PBEsol_born_charge_along_a_b_c_e": [-2.93, -2.82, -2.93]}}, "framework's_bonds": {"ideal": 48, "lost": 0, "new": 0}, "valence_edge": {"over_the_mean_potential_at_the_oxygen_cores_eV": 122.38, "elements'_shares": {"O": 0.98}}, "conduction_edge": {"over_the_mean_potential_at_the_oxygen_cores_eV": 124.32, "elements'_shares": {"Ti": 0.55, "W": 0.3, "O": 0.14}}}, "changes": {"from": "perovskite BaTiO₃, stress-free", "1000 over the mean static permittivity": {"r²SCAN+rVV10": -6.0, "PBEsol": -5.3, "LDA": -1.2, "methods_agree_on_the_sign": "yes"}, "the permittivity between fields of ±1 MV/cm along the most polarisable axis": {"r²SCAN+rVV10": 74.6, "PBEsol": 61.6, "LDA": -82.0, "methods_agree_on_the_sign": "no"}, "the gap, in eV": {"r²SCAN+rVV10": -0.81, "PBEsol": -0.73, "LDA": -0.69, "HSE06": -0.89, "dielectric-dependent hybrid": -0.77, "methods_agree_on_the_sign": "yes"}}, "r²SCAN+rVV10_structure": {"cell_A": [[8.016, 0.007, 0.005], [0.007, 8.079, 0.007], [0.005, 0.007, 8.016]], "fractional_positions": {"Ba": "0.9968 0.9876 0.9991; 0.9975 0.9878 0.4975; 0.9977 0.5062 0.9985; 0.9983 0.5059 0.4983; 0.4990 0.9872 0.9990; 0.4991 0.9876 0.4968; 0.4985 0.5062 0.9985; 0.4985 0.5062 0.4977", "Ti": "0.2396 0.2415 0.2438; 0.2433 0.7359 0.2499; 0.7383 0.2406 0.2383; 0.7438 0.2415 0.7396; 0.7447 0.7376 0.2447; 0.7499 0.7359 0.7433", "W": "0.2473 0.2500 0.7473", "Mg": "0.2502 0.7508 0.7502", "O": "0.2517 0.2514 0.9950; 0.0097 0.2544 0.2523; 0.2526 0.0152 0.2504; 0.2519 0.2514 0.5093; 0.0093 0.2514 0.7519; 0.2516 0.0167 0.7516; 0.2518 0.7531 0.0133; 0.0011 0.7516 0.2511; 0.2524 0.5007 0.2504; 0.2517 0.7529 0.4879; 0.9879 0.7529 0.7517; 0.2515 0.4851 0.7515; 0.7523 0.2544 0.0058; 0.5058 0.2544 0.2523; 0.7524 0.0103 0.2524; 0.7523 0.2544 0.5097; 0.4950 0.2514 0.7517; 0.7504 0.0152 0.7526; 0.7511 0.7516 0.0076; 0.5076 0.7516 0.2511; 0.7527 0.5062 0.2527; 0.7511 0.7516 0.5011; 0.5133 0.7531 0.7518; 0.7504 0.5007 0.7524"}}, "notes_on_the_results": {"doubts": ["In r²SCAN+rVV10, PBEsol and the LDA a field of 1 MV/cm seems to switch the cell to another polarisation or form, which may even lie slightly lower, so the permittivity between the fields includes that jump, and may not be reversible.", "In r²SCAN+rVV10, PBEsol and the LDA the cell is polar, so its permittivity may be a frozen ferroelectric's, and far from that at room temperature."]}, "run_times": ["a search with the learned potential PET-MAD (40 atoms): 203 s on 16 vCPUs (Intel Xeon).", "PBEsol relaxation in VASP, 4 runs (40 atoms): 313 to 662 s each on 32 vCPUs (AMD EPYC, Intel Xeon).", "PBEsol forces on displaced atoms in VASP, 8 runs (40 atoms): 1,201 to 2,894 s each on 32 vCPUs (AMD EPYC, Intel Xeon).", "r²SCAN+rVV10 relaxation in VASP (40 atoms): 1,049 s on 32 vCPUs (AMD EPYC).", "PBEsol permittivity and Born charges by perturbation theory in VASP, 2 runs (40 atoms): 1,529 to 1,726 s each on 32 vCPUs (AMD EPYC).", "r²SCAN+rVV10 forces on displaced atoms in VASP, 4 runs (40 atoms): 1,179 to 1,674 s each on 32 vCPUs (AMD EPYC, Intel Xeon).", "r²SCAN+rVV10 relaxation under constant forces in VASP, 5 runs (40 atoms): 1,145 to 2,030 s each on 32 vCPUs (AMD EPYC, Intel Xeon).", "r²SCAN+rVV10 levels on a fine mesh in VASP (40 atoms): 1,231 s on 32 vCPUs (AMD EPYC).", "PBEsol relaxation under constant forces in VASP, 2 runs (40 atoms): 736 to 992 s each on 32 vCPUs (AMD EPYC).", "PBEsol levels on a fine mesh in VASP, 2 runs (40 atoms): 501 to 696 s each on 32 vCPUs (AMD EPYC, Intel Xeon).", "LDA relaxation in VASP (40 atoms): 676 s on 32 vCPUs (AMD EPYC).", "LDA forces on displaced atoms in VASP, 2 runs (40 atoms): 1,274 to 1,377 s each on 32 vCPUs (AMD EPYC, Intel Xeon).", "LDA permittivity and Born charges by perturbation theory in VASP (40 atoms): 1,145 s on 32 vCPUs (AMD EPYC).", "LDA relaxation under constant forces in VASP, 3 runs (40 atoms): 392 to 1,244 s each on 32 vCPUs (AMD EPYC).", "LDA levels on a fine mesh in VASP (40 atoms): 722 s on 32 vCPUs (AMD EPYC).", "HSE06 single point in VASP (40 atoms): 1,341 s on 32 vCPUs (AMD EPYC).", "dielectric-dependent hybrid single point in VASP (40 atoms): 790 s on 32 vCPUs (AMD EPYC)."]}